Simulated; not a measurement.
{"formula": "La2B3Br", "space_group": "P-6m2", "property": "optical response and colour of a metal", "method": {"name": "r²SCAN", "program": "dft", "known_error": "In our tests on 21 metals, its reflectance near 633 nm missed the measured one by 4 percentage points in the median, but by 19 to 28 in copper, TiN and AuAl₂, and in an earlier test by 38 in VN."}, "notes": ["The spectrum is that of independent particles, without local fields or spin–orbit coupling. The free electrons' damping isn't calculated, but taken as 0.1 eV. The transitions between bands are smeared by 0.1 eV, and their lifetimes, which would smooth peaks and dips, are left out.", "A reflectance is a flat surface's at normal incidence, and the colour is that of its mirror reflection in daylight. They and ε are means over polarisations. The film is free-standing and has that mean ε, and the sunlight is AM1.5G. The sphere is far smaller than the wavelength, and a value for a range is a mean over photon energy. The dip is the lowest clear local minimum from 390 to 750 nm, and its place is only rough.", "r²SCAN misplaces the f levels of La, so the transitions from or to them are unreliable.", "The lowest plasmon is taken as the first energy at which ε₁ rises through zero with an ε₂ under 2, or under 5 if that zero is sharp. The strongest peak of energy loss can lie far higher. Over 8 eV ε₁ often grazes zero, so the plasmon can be many eV wide, and another zero could have counted. Its energy hasn't been tested against measurement."], "values": {"unscreened_plasma_energy_of_free_electrons_eV": 1.71, "least_unscreened_plasma_energy_over_polarisations_eV": 1.44, "polarisation_of_plasmon_and_onset": "across c", "lowest_plasmon_eV": 11.18, "interband_onset_eV": null, "reflectance_percent": {"450 nm": 41, "550 nm": 38, "633 nm": 41, "650 nm": 40}, "permittivity_at_633_nm": {"ε1": 5.0, "ε2": 13}, "dip_in_reflectance": {"wavelength_nm": 510, "reflectance_percent": 35}, "interband_ε2": {"0.5 eV": 20, "0.75 eV": 18, "1 eV": 20, "1.25 eV": 16, "1.5 eV": 12, "2 eV": 13, "3 eV": 8.1, "5 eV": 5.2}, "colour_CIELAB": {"L*": 68, "a*": 5, "b*": -1, "C*": 5}, "sunlight_absorbed_by_an_opaque_piece_percent": 58, "daylight_through_a_10_nm_film_percent": 39, "width_of_hyperbolic_range_eV": 0.0, "absorption_of_a_small_sphere_in_water_um2_per_um3": {"400 to 700 nm": 18, "700 to 1350 nm": 7.7}, "mean_interband_ε2_from_800_to_2500_nm": 17}, "structure": {"cell": {"a": 7.856, "c": 8.548}, "sites": [["La", "2g", 0, 0, 0.231], ["La", "6n", 0.5005, 0.4995, 0.2177], ["B", "3j", 0.1397, 0.8603, 0], ["B", "3j", 0.263, 0.737, 0], ["B", "3j", 0.7371, 0.2629, 0], ["B", "3j", 0.8606, 0.1394, 0], ["Br", "1d", "1/3", "2/3", 0.5], ["Br", "3k", 0.8306, 0.1694, 0.5]], "relaxed_in": "r²SCAN", "starting_structure": "a calculated one from the Materials Project"}, "ground_state": {"method": "r²SCAN", "program": "dft", "energy_above_hull_meV_per_atom": 2, "magnetic_order": "none"}, "notes_on_the_results": {"notes": ["The free electrons' plasma energy is 1.71 eV (1.8 across c and 1.4 along c). The plasmon is given for light polarised across c, where the crystal conducts best. That polarisation's ε₁ first rises through zero at 0.61 eV, but with an ε₂ of 19 that is too damped to count as a plasmon. The lowest zero that is sharp, or has little loss, is the plasmon at 11.18 eV.", "For light polarised across c, the ε₂ of the transitions between bands is already over 1 at 0.3 eV, the lowest energy that is looked at, so no onset is given. A clear window, in which it stays under 1 just above the plasmon, is looked for only where the plasmon lies under 5 eV.", "At 633 nm, by axis, ε is 4.7 + 15i across c and 5.8 + 8.0i along c. Depending on the polarisation, it reflects 45% across c and 32% along c, a contrast of 13 points.", "The absorption of a small sphere of it in water has no strong, clear peak between 0.5 and 5 eV, but rises to 45 μm² per μm³ by 5 eV. The sphere's plasmon needs ε₁ near −3.5 and a small ε₂.", "From 3.57 eV to 4.04 eV, ε₁ is negative for one polarisation and positive for another, and that is the widest of several such stretches. But to count as hyperbolic it has to be larger in size than ε₂ in both, and no such range is 0.05 eV wide. Within that stretch it comes nearest at 3.92 eV, where ε is −0.41 + 6.3i across c and 5.1 + 6.7i along c."]}, "run_times": {"this_property": ["r²SCAN single point with independent-particle optics (24 atoms, 180 k-points, 228 empty bands): 1.7 h on 16 vCPUs (AMD EPYC)."]}}